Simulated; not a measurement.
{"formula": "Sc3Mg2", "space_group": "P4/mmm", "property": "Bader charges", "method": {"name": "r²SCAN, with Bader's analysis of the density", "program": "our DFT code", "known_error": "In our tests on over 100 crystals, our DFT code's and VASP's mean charges of an element differed by 0.01 e in the median, and by about 0.3 e at most, in perchlorates, where our DFT code's match a calculation with all the electrons."}, "notes": ["Sites are numbered by element in the order of the structure's list, and are given only where an element's atoms differ by 0.05 e or more.", "A Bader charge is not an oxidation state: in a salt it's usually smaller, and in an alloy it also counts how the atoms share the space.", "Our own script averages the atoms' charges, and gives any maximum of the density on a bond between two like atoms of a non-metal or metalloid to those atoms.", "Electrons between the atoms, as in an electride, count as an atom's unless the density has a maximum there.", "The remaining notes are on the crystal's structure and ground state.", "r²SCAN can give a metal moments that are too large, or that the real one lacks, and can choose the wrong order."], "caution": "The crystal's structure or ground state is in some doubt; see the notes after the results.", "values": {"mean_charges_e": {"Sc": 0.69, "Mg": -0.89}, "charges_of_unlike_sites_e": {"Sc1": 0.93, "Sc2": 0.37, "Sc3": 0.89, "Sc4": 0.51, "Mg1": -0.92, "Mg2": -0.85}, "mean_basin_volumes_Å3": {"Sc": 20.0, "Mg": 28.1}, "electrons_outside_the_atoms_per_formula_unit": 0.29}, "structure": {"cell": {"a": 3.55, "c": 18.798}, "sites": [["Sc", "1a", 0, 0, 0], ["Sc", "1d", 0.5, 0.5, 0.5], ["Sc", "2g", 0, 0, 0.1955], ["Sc", "2g", 0, 0, 0.3938], ["Mg", "2h", 0.5, 0.5, 0.0978], ["Mg", "2h", 0.5, 0.5, 0.2944]], "relaxed_in": "r²SCAN", "starting_structure": "a calculated one from the Alexandria database"}, "ground_state": {"method": "r²SCAN", "program": "our DFT code", "energy_above_hull_meV_per_atom": 12, "magnetic_order": "antiferromagnetic"}, "notes_on_the_results": {"notes": ["The density has maxima away from the nuclei, whose 0.29 electrons per formula unit belong to no atom.", "The basins leave out 2% of the cell, where the density is under 0.001 electrons per bohr³ or belongs to no atom.", "The remaining notes are on the crystal's structure and ground state.", "Against the structure on which the magnetic orders were first compared, the lowest one's relaxation strains the crystal by up to 2.5% and shifts atoms by up to 0.07 Å."]}, "run_times": {"this_property": ["Our DFT code, r²SCAN single point with Bader charges (10 atoms, 392 k-points, spin-polarised): 59 s on 16 vCPUs (AMD EPYC)."]}}